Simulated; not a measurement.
{"formula": "Ce5AcN6", "space_group": "C2/m", "property": "plasma frequency and Fermi velocity", "method": {"name": "r²SCAN", "program": "The DFT code and BoltzTraP2 26.3.1", "known_error": "In our tests on 28 metals, its plasma frequencies missed the measured ones by 13% in the median and were mostly too high, most of all in the magnets Fe and FeSn, at 1.7 and 2.6 times the measured."}, "notes": ["BoltzTraP2 interpolated the bands from 286 irreducible k-points. The sums over the Fermi surface are at 300 K, without spin–orbit coupling. The plasma frequency is Drude's, unscreened. All electrons are taken to have one mean free path λ, which isn't calculated. Correlations that make electrons heavier are left out.", "These are the figures of the magnetic order that is given, and can change much with that order.", "Where Ce's 4f states lie at the Fermi level, their correlation can make the real velocity and plasma frequency far lower.", "The remaining notes are on the crystal's structure and ground state.", "r²SCAN leaves the 4f electron of trivalent Ce at the Fermi level, which can make an insulator a metal. A partly filled 4f shell has several states in r²SCAN, and a calculation can end in one that is up to 0.1 eV per atom above the lowest.", "r²SCAN can give a metal moments that are too large, or that the real one lacks, and can choose the wrong order."], "caution": "The crystal's structure or ground state is in some doubt; see the notes after the results.", "values": {"plasma_frequency_eV": 2.57, "rms_fermi_velocity_1e5_m_per_s": 2.17, "resistivity_times_mean_free_path_1e-16_ohm_m2": 23.3, "lowest_plasma_frequency_eV": 2.49, "highest_plasma_frequency_eV": 2.63, "resistivity_times_mean_free_path_along_best_axis_1e-16_ohm_m2": 22.1, "resistivity_times_mean_free_path_along_worst_axis_1e-16_ohm_m2": 25.1, "spin_polarisation_of_current_percent": -61}, "structure": {"cell": {"a": 6.317, "b": 10.933, "c": 6.308, "beta": 109.48}, "sites": [["Ce", "2a", 0, 0, 0], ["Ce", "4g", 0, 0.3316, 0], ["Ce", "4h", 0, 0.1663, 0.5], ["Ac", "2d", 0, 0.5, 0.5], ["N", "4i", 0.2321, 0, 0.757], ["N", "8j", 0.2369, 0.1758, 0.2392]], "relaxed_in": "r²SCAN", "starting_structure": "a calculated one from the Alexandria database"}, "ground_state": {"method": "r²SCAN", "program": "dft", "energy_above_hull_meV_per_atom": 23, "magnetic_order": "ferromagnetic", "kind_of_order_is_decided_in_this_method": false}, "notes_on_the_results": {"notes": ["The plasma frequency is 2.63 eV at 3° from the normal to the bc plane, 2.59 along b and 2.49 at 3° from c, with a root mean square of 2.57.", "The resistivity times λ is 22.1 × 10⁻¹⁶ Ω m² at 4° from the normal to the bc plane, 22.9 along b and 25.1 at 4° from c, with a harmonic mean of 23.3.", "The mean plasma frequency is 1.14 eV for the majority spin and 2.31 eV for the minority spin, which add in squares. In these sums the two spins have 0.80 and 0.12 states per eV and atom, with root-mean-square velocities of 1.03 and 5.30 × 10⁵ m/s. With one relaxation time, the current's spin polarisation is 61%, in favour of the minority spin.", "The remaining notes are on the crystal's structure and ground state.", "The magnetic order is undecided, since the lowest states are too close to rank with confidence."]}, "run_times": {"this_property": ["r²SCAN single point with band energies, 3 runs (12 atoms, 8×8×8 k-mesh, spin-polarised): from 2.0 min (bands at 109 k-points) to 4.5 min (bands at 320 k-points) on 16 vCPUs (Intel Xeon), summing to 9.8 min.", "BoltzTraP2, band interpolation and Boltzmann transport, 2 runs (12 atoms): 4 s (12 bands, 109 irreducible k-points) and 4 s (13 bands, 286 irreducible k-points) on 4 vCPUs (AMD EPYC).", "Together these used 2.6 vCPU-hours."]}}